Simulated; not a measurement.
{"formula": "CuPdF4", "space_group": "P2_1/c", "property": "infrared spectrum", "method": {"name": "r²SCAN, from the harmonic vibrations at Γ and the Born charges, with those charges from Berry phases, and with the electronic permittivity in HSE06", "program": "dft", "known_error": "In our tests of r²SCAN on 200 measured infrared and Raman lines of 41 crystals, half of the frequencies were within 1.6% and nine in ten within 7%, soft ones worst, but no intensity was compared with a measurement; none of those tests was on a magnet."}, "notes": ["In our tests HSE06's electronic permittivity was 5% below the measured one in MnO, and 7 to 25% below PBEsol+U's in four oxides.", "By symmetry, the optical modes are 6Ag + 6Bg, seen in Raman spectra alone; and 11Au + 10Bu, seen in infrared spectra alone.", "Only a few kinds of bond are examined in naming a mode's motion, so it may also stretch others.", "The lines are at their harmonic, transverse frequencies. Stability away from Γ wasn't calculated. Intensities are areas, averaged over directions and for a mole of the formula as it's written. A relative one has the largest as 100, and is null where symmetry forbids the line. Brackets give the direction of the field that is absorbed. Only the main shares of the kinetic energy are given.", "The remaining notes are on the crystal's structure and ground state.", "r²SCAN can choose the wrong magnetic order, or give one to a crystal that really has none."], "caution": "The crystal's structure or ground state is in some doubt; see the notes after the results.", "values": {"infrared_active_lines": 21, "strongest_line_cm-1": 496, "its_intensity_km_per_mol": 349, "total_intensity_km_per_mol": 1165, "highest_polar_longitudinal_frequency_cm-1": 626, "lines": [{"frequency_cm-1": 40, "symmetry": "Au (∥ b)", "relative_intensity": 0, "raman_active": false, "kinetic_energy": "Pd 45%, F 30%, Cu 25%"}, {"frequency_cm-1": 53, "symmetry": "Bu (⊥ b)", "relative_intensity": 0, "raman_active": false, "kinetic_energy": "Pd 43%, Cu 30%, F 27%"}, {"frequency_cm-1": 79, "symmetry": "Au (∥ b)", "relative_intensity": 0, "raman_active": false, "kinetic_energy": "Cu 64%, F 22%"}, {"frequency_cm-1": 91, "symmetry": "Ag", "relative_intensity": null, "raman_active": true, "kinetic_energy": "F 100%"}, {"frequency_cm-1": 107, "symmetry": "Bg", "relative_intensity": null, "raman_active": true, "kinetic_energy": "F 100%"}, {"frequency_cm-1": 123, "symmetry": "Bu (⊥ b)", "relative_intensity": 4, "raman_active": false, "kinetic_energy": "Cu 64%, Pd 27%"}, {"frequency_cm-1": 131, "symmetry": "Au (∥ b)", "relative_intensity": 1, "raman_active": false, "kinetic_energy": "Pd 69%, Cu 22%"}, {"frequency_cm-1": 179, "symmetry": "Ag", "relative_intensity": null, "raman_active": true, "kinetic_energy": "F 100%"}, {"frequency_cm-1": 180, "symmetry": "Bu (⊥ b)", "relative_intensity": 3, "raman_active": false, "kinetic_energy": "Pd 37%, Cu 34%, F 30%"}, {"frequency_cm-1": 184, "symmetry": "Au (∥ b)", "relative_intensity": 1, "raman_active": false, "kinetic_energy": "Cu 43%, Pd 32%, F 25%"}, {"frequency_cm-1": 191, "symmetry": "Bg", "relative_intensity": null, "raman_active": true, "kinetic_energy": "F 100%"}, {"frequency_cm-1": 198, "symmetry": "Au (∥ b)", "relative_intensity": 1, "raman_active": false, "kinetic_energy": "F 79%"}, {"frequency_cm-1": 206, "symmetry": "Bu (⊥ b)", "relative_intensity": 2, "raman_active": false, "kinetic_energy": "F 71%, Pd 21%"}, {"frequency_cm-1": 229, "symmetry": "Au (∥ b)", "relative_intensity": 1, "raman_active": false, "kinetic_energy": "F 80%"}, {"frequency_cm-1": 232, "symmetry": "Bu (⊥ b)", "relative_intensity": 5, "raman_active": false, "kinetic_energy": "F 72%, Cu 16%"}, {"frequency_cm-1": 234, "symmetry": "Au (∥ b)", "relative_intensity": 3, "raman_active": false, "kinetic_energy": "F 43%, Cu 35%, Pd 22%"}, {"frequency_cm-1": 244, "symmetry": "Bu (⊥ b)", "relative_intensity": 4, "raman_active": false, "kinetic_energy": "F 49%, Cu 34%, Pd 17%"}, {"frequency_cm-1": 288, "symmetry": "Ag", "relative_intensity": null, "raman_active": true, "kinetic_energy": "F 100%"}, {"frequency_cm-1": 294, "symmetry": "Bg", "relative_intensity": null, "raman_active": true, "kinetic_energy": "F 100%"}, {"frequency_cm-1": 304, "symmetry": "Ag", "relative_intensity": null, "raman_active": true, "kinetic_energy": "F 100%"}, {"frequency_cm-1": 307, "symmetry": "Bg", "relative_intensity": null, "raman_active": true, "kinetic_energy": "F 100%"}, {"frequency_cm-1": 390, "symmetry": "Bu (⊥ b)", "relative_intensity": 14, "raman_active": false, "kinetic_energy": "F 61%, Cu 22%, Pd 17%"}, {"frequency_cm-1": 399, "symmetry": "Bg", "relative_intensity": null, "raman_active": true, "kinetic_energy": "F 100%", "motion": "stretches Pd–F"}, {"frequency_cm-1": 400, "symmetry": "Au (∥ b)", "relative_intensity": 16, "raman_active": false, "kinetic_energy": "F 61%, Cu 24%, Pd 15%"}, {"frequency_cm-1": 415, "symmetry": "Ag", "relative_intensity": null, "raman_active": true, "kinetic_energy": "F 100%", "motion": "stretches Pd–F"}, {"frequency_cm-1": 426, "symmetry": "Bu (⊥ b)", "relative_intensity": 15, "raman_active": false, "kinetic_energy": "F 59%, Cu 24%, Pd 17%"}, {"frequency_cm-1": 447, "symmetry": "Au (∥ b)", "relative_intensity": 2, "raman_active": false, "kinetic_energy": "F 61%, Cu 27%", "motion": "stretches Cu–F"}, {"frequency_cm-1": 495, "symmetry": "Au (∥ b)", "relative_intensity": 41, "raman_active": false, "kinetic_energy": "F 79%, Pd 16%", "motion": "stretches Pd–F"}, {"frequency_cm-1": 496, "symmetry": "Bu (⊥ b)", "relative_intensity": 100, "raman_active": false, "kinetic_energy": "F 79%", "motion": "stretches Pd–F and Cu–F"}, {"frequency_cm-1": 519, "symmetry": "Ag", "relative_intensity": null, "raman_active": true, "kinetic_energy": "F 100%", "motion": "stretches Pd–F and Cu–F"}, {"frequency_cm-1": 528, "symmetry": "Bg", "relative_intensity": null, "raman_active": true, "kinetic_energy": "F 100%", "motion": "stretches Pd–F and Cu–F"}, {"frequency_cm-1": 553, "symmetry": "Au (∥ b)", "relative_intensity": 62, "raman_active": false, "kinetic_energy": "F 80%", "motion": "stretches Pd–F and Cu–F"}, {"frequency_cm-1": 554, "symmetry": "Bu (⊥ b)", "relative_intensity": 57, "raman_active": false, "kinetic_energy": "F 80%", "motion": "stretches Pd–F and Cu–F"}]}, "structure": {"cell": {"a": 5.323, "b": 4.39, "c": 6.949, "beta": 105.1}, "sites": [["Cu", "2a", 0, 0, 0], ["Pd", "2d", 0.5, 0, 0.5], ["F", "4e", 0.1489, 0.1818, 0.3763], ["F", "4e", 0.3331, 0.6623, 0.6075]], "relaxed_in": "r²SCAN", "starting_structure": "a calculated one from the Open Quantum Materials Database"}, "ground_state": {"method": "r²SCAN", "program": "dft", "energy_above_hull_meV_per_atom": 57, "magnetic_order": "ferromagnetic", "kind_of_order_is_decided_in_this_method": false}, "notes_on_the_results": {"notes": ["The Born charges, as means over directions and each element's atoms, are 2.12 for Cu, 1.79 for Pd and −0.98 for F. A line's dipole needn't follow from the mean Born charges, since their principal values run from 1.24 to 2.75 for Cu, from 0.67 to 2.54 for Pd and from −1.93 to −0.40 for F.", "The remaining notes are on the crystal's structure and ground state.", "The magnetic order is undecided, since the lowest states are too close to rank with confidence.", "The gap depends on the order: in r²SCAN and on the same k-points, another state, with opposed spins and no net moment, has a gap that is 0.20 eV wider.", "Without a U, the gap in r²SCAN of a compound with moments on an open d shell can be several times too narrow."]}, "run_times": {"this_property": ["r²SCAN finite-difference Γ-point phonons with their ground state (12 atoms, 240 k-points, spin-polarised): 8.4 min on 16 vCPUs (Intel Xeon).", "r²SCAN single point with Berry-phase polarisation, 19 runs (12 atoms, 378 k-points, spin-polarised): 20 to 74 s each on 16 vCPUs (Intel Xeon), summing to 16 min.", "HSE06 single point (12 atoms, 60 k-points, spin-polarised): 45 s on 16 vCPUs (Intel Xeon).", "HSE06 DFPT permittivity and Born charges with their ground state (12 atoms, 60 k-points, further k-points of its own for the field's response, spin-polarised): 5.2 min on 32 vCPUs (Intel Xeon).", "Together these used 9.5 vCPU-hours."]}}